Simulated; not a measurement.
{"formula": "K2HgSnPo4", "space_group": "I-42m", "property": "effective masses", "method": {"name": "r²SCAN+rVV10 without spin–orbit coupling or phonons, as the bare bands' conductivity masses, averaged over each edge's carriers at 300 K", "program": "The DFT code and BoltzTraP2 26.3.1", "known_error": "In our tests on two lead chalcogenides, of whose gaps spin–orbit coupling takes much, masses without it were about four times the measured ones or more."}, "notes": ["A carrier's mass is the harmonic mean over directions.", "The distance to the next band is the least at one k-point, among the states within 0.1 eV of the edge.", "Coordinates of k are in the reciprocal axes of the conventional cell.", "The remaining notes are on the crystal's structure and ground state.", "Nearly all the compounds of Po from which the hull is built are copies of like elements' compounds, so a missing competing phase is likelier than usual.", "Without spin–orbit coupling, the gap in r²SCAN+rVV10 of a compound of Pb, Bi or Po can be far wider than the real one, as it is in PbTe and Bi₂Te₃.", "With spin–orbit coupling a gap in r²SCAN+rVV10 is usually too narrow, so it needn't be nearer the real one than the gap without."], "caution": "Some of these results are doubtful; see the notes after them.", "values": {"electron_mass_mₑ": 0.19, "electron_masses_by_direction_mₑ": {"in the ab plane": 0.18, "along c": 0.21}, "electron_density_of_states_mass_mₑ": 0.18, "effective_density_of_conduction_states_at_300_K_per_cm3": 1.9e+18, "conduction_bottom_at": "zone-boundary point k = (1, 0, 0)", "distance_to_the_next_conduction_band_eV": 2.21, "hole_mass_mₑ": 0.48, "hole_masses_by_direction_mₑ": {"in the ab plane": 1.2, "along c": 0.22}, "hole_density_of_states_mass_mₑ": 0.92, "effective_density_of_valence_states_at_300_K_per_cm3": 2.2e+19, "valence_top_at": "Γ", "distance_to_the_next_valence_band_eV": 0.01}, "structure": {"cell": {"a": 8.771, "c": 7.45}, "sites": [["K", "4c", 0, 0.5, 0], ["Hg", "2a", 0, 0, 0], ["Sn", "2b", 0, 0, 0.5], ["Po", "8i", 0.1826, 0.1826, 0.2602]], "relaxed_in": "r²SCAN+rVV10", "starting_structure": "a guess, made by putting other elements into another crystal's structure, with its cell estimated from like compounds, by learned potentials and a fit to DFT's volumes"}, "ground_state": {"method": "r²SCAN+rVV10", "program": "dft", "energy_above_hull_meV_per_atom": 0, "magnetic_order": "none"}, "notes_on_the_results": {"notes": ["Spin–orbit coupling, which is left out, takes much of HSE06's gap, so the real masses may be far from these, and even several times lighter.", "With spin–orbit coupling HSE06 leaves little or no gap, so the real crystal may be a semimetal without these band edges.", "The remaining notes are on the crystal's structure and ground state.", "Spin–orbit coupling takes the ground state's density of states at the Fermi level from 0.00 to 0.03 per eV per atom."]}, "run_times": {"this_property": ["r²SCAN+rVV10 single point with band energies (8 atoms, 5×5×5 k-mesh, bands at 27 k-points): 59 s on 4 vCPUs (Intel Xeon).", "r²SCAN+rVV10 single point with band energies, 5 runs (8 atoms, 5×5×5 k-mesh): from 37 s (bands at 159 k-points) to 1.8 min (bands at 320 k-points) on 16 vCPUs (Intel Xeon), summing to 5.7 min.", "BoltzTraP2, band interpolation and Boltzmann transport (8 atoms, 5 bands, 627 irreducible k-points): 11 s on 4 vCPUs (Intel Xeon).", "Together these used 96 vCPU-minutes."]}}